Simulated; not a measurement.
{"formula": "SrReO2N", "space_group": "Pmma", "property": "electric field gradients and quadrupole couplings", "method": {"name": "r²SCAN", "program": "dft", "known_error": "In our tests on 74 crystals, 83 quadrupole couplings of various elements lay typically 10% from the measured ones, and within 25% four times in five, though small ones can be far off."}, "notes": ["The gradients are for atoms at rest. Vzz is the tensor's principal value of largest size. A coupling is the size of eQVzz/h, for the isotope's tabulated quadrupole moment Q (Stone, IAEA, INDC(NDS)-0833, 2021). A site's number counts its element's sites in the structure's order. The gradients are calculated with harder PAW data than usual, which can change the gradients at elements other than Re by about a tenth.", "Spin–orbit coupling is left out, which can move the gradients at and beside Re. In our tests it moved some heavy elements' by next to nothing, and Bi's in Bi₂Se₃ by over half."], "caution": "Some of these results are doubtful; see the notes after them.", "values": {"sites": {"Sr": {"Vzz_1e21_V_per_m2": -1.31, "asymmetry": 0.66, "isotope": "87Sr", "quadrupole_coupling_size_MHz": 9.64, "highest_NQR_line_MHz": 1.55}, "Re": {"Vzz_1e21_V_per_m2": 14.0, "asymmetry": 0.39, "Vzz_axis": "along b (towards a neighbouring O)", "isotope": "187Re", "quadrupole_coupling_size_MHz": 658, "highest_NQR_line_MHz": 192}, "O1": {"Vzz_1e21_V_per_m2": 6.33, "asymmetry": 0.13, "isotope": "17O", "quadrupole_coupling_size_MHz": 3.92, "highest_NQR_line_MHz": 1.17}, "O2": {"Vzz_1e21_V_per_m2": 7.72, "asymmetry": 0.03, "isotope": "17O", "quadrupole_coupling_size_MHz": 4.78, "highest_NQR_line_MHz": 1.43}, "N": {"Vzz_1e21_V_per_m2": 3.13, "asymmetry": 0.77, "isotope": "14N", "quadrupole_coupling_size_MHz": 1.54, "highest_NQR_line_MHz": 1.46}}}, "structure": {"cell": {"a": 5.557, "b": 3.959, "c": 5.595}, "sites": [["Sr", "2e", 0.25, 0, 0.2206], ["Re", "2f", 0.25, 0.5, 0.7193], ["O", "2b", 0, 0.5, 0], ["O", "2e", 0.25, 0, 0.7595], ["N", "2d", 0, 0.5, 0.5]], "relaxed_in": "r²SCAN", "starting_structure": "a guess, made by putting other elements into another crystal's structure, and relaxing or resizing it with learned potentials"}, "ground_state": {"method": "r²SCAN", "program": "dft", "energy_above_hull_meV_per_atom": 0, "magnetic_order": "none"}, "notes_on_the_results": {"notes": ["By Löwdin's projections, Re's d orbitals hold 5.13 electrons, and dxy + dx²−y² − (dxz + dyz)/2 − dz² is +0.01, with z along the axis of Vzz. These counts move charge from anions to cations, so they compare only between sites with like neighbours, and to about 0.03 electron. A positive imbalance makes Vzz more positive, but uneven p orbitals, which aren't counted, often outweigh it.", "At Sr, O1, O2 and N, a coarser mesh of k-points may change the gradient by up to a quarter, or by 0.04 × 10²¹ V/m² where it is small."]}, "run_times": {"this_property": ["r²SCAN single point with electric field gradients, 2 runs (10 atoms, 800 eV cutoff): 23 s (1,408 k-points) and 57 s (3,300 k-points) on 16 vCPUs.", "r²SCAN single point (10 atoms, 700 k-points): 32 s on 4 vCPUs (Intel Xeon).", "Together these used 23 vCPU-minutes."]}}